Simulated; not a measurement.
{"material": "PdPb₂ on InP(001)", "family": "metallic compounds on III–V and II–VI semiconductors", "design": {"semiconductor": "InP", "face": "(001)", "contact": "PdPb2"}, "name": "PdPb₂ on InP(001)", "semiconductor": "InP", "semiconductor_face": "(001)", "contact": "PdPb2", "contact_structure": "relaxed from COD 1524520", "contact_space_group": "I4/mcm", "spin": "none, so any magnetic order is left out", "terminating_element": null, "segregated_element": null, "method": "Periodic cells of alternating semiconductor and contact, each with two interfaces and its own orientation of the contact, which takes the strain. The learned potential PET-MAD chose each cell's endings and arrangement. Our DFT code then relaxed all but the semiconductor's middle in r²SCAN (PAW, 480 eV). A barrier joins r²SCAN's Fermi level to the bulk's HSE06 band edges through the electrostatic potential in that middle, with spin–orbit coupling in the valence edge. It and the interface energy are means of the cell's two interfaces. The interface energy is against the bulk semiconductor and the strained contact, whose strain energy is the learned potential's, at the chemical potentials given, which are in the middle of any range that is left free, and against the pure element for any added atoms. That with no reservoir has each cell at the potentials that favour it least, of those that the two crystals allow. A relaxation has settled once its forces are under 0.12 eV/Å and the next step promises under 0.03 eV, or once they are under 0.35 eV/Å and two steps have gained under 0.03 eV.", "check_against_measurements": {"summary": "This method failed its comparison with measurements on such contacts. Against 47 published barriers of cleanly laid contacts on III–V crystals, nearly all pure metals and two on an antimony-covered face, it was 0.30 eV off (root mean square), and 0.19 eV too low on average. The difference between two contacts on one crystal was 0.22 eV off, which is worse than the 0.17 eV of predicting none, though the difference between two semiconductors under one metal did beat that. These compounds, the ordered alloys and interface energies are unchecked. So these values are this method's, and aren't known to be a real contact's.", "properties": {}}, "notes": ["every interface is clean and at 0 K; the search lets the outer 3 to 4 Å of each crystal mix, which for a reactive metal can take up most or all of the contact, as that may be only 11 Å thick", "the search is short and can miss the lowest arrangement, and the barriers have no image lowering or band bending", "the k-mesh is shifted to leave out the zone's centre, so states at a band's very edge aren't sampled; a negative barrier means that the Fermi level lies in the band, and its size is rough", "VASP supplied the band edges' small steps from the k-mesh to the true extrema, and the spin–orbit shift"], "electron_barrier_eV": 0.47, "hole_barrier_eV": 0.87, "hse06_band_gap_eV": 1.34, "interface_energy_J_per_m2": 0.62, "interface_energy_with_no_reservoir_J_per_m2": 0.9, "values_are": "means over the cells", "cells_without_a_result": 0, "barrier_standard_error_eV": 0.08, "barrier_standard_error_is": "from the 0.14 eV by which such a contact's cells usually scatter", "chemical_potentials_against_the_elements_eV": {"In": -0.38, "P": -0.38, "Pd": -0.33, "Pb": -0.17}, "cells": [{"contact_face": "(110)", "contact_strains_percent": [0.4, -0.0], "area_angstrom2": 87.1, "formula": "In44P40Pb38Pd26", "electron_barrier_eV": 0.45, "hole_barrier_eV": 0.88, "interface_energy_J_per_m2": 0.6, "k_mesh": [6, 2, 1], "largest_force_eV_per_angstrom": 0.065, "relaxation_settled": true, "thickest_mixed_layer_angstrom": 1.4, "contact_atoms": 64, "contact_atoms_over_3.6_angstrom_from_the_semiconductors": 41, "structure_from_the_learned_potential": {"lattice_angstrom": [[4.174, 4.174, 0.0], [-12.523, 8.349, 0.0], [5.537, -1.285, 41.949]], "species": ["Pb", "Pb", "Pb", "Pb", "Pb", "Pb", "Pd", "Pb", "Pb", "Pd", "Pd", "Pd", "Pb", "Pd", "In", "In", "In", "In", "Pd", "Pd", "In", "P", "P", "P", "P", "P", "In", "In", "In", "In", "In", "P", "P", "P", "P", "P", "In", "In", "In", "In", "In", "P", "P", "P", "P", "P", "In", "In", "In", "In", "In", "P", "P", "P", "P", "P", "In", "In", "In", "In", "In", "P", "P", "P", "P", "P", "In", "In", "In", "In", "In", "P", "P", "P", "P", "P", "In", "In", "In", "In", "In", "P", "P", "P", "P", "P", "In", "In", "In", "In", "In", "P", "P", "P", "P", "P", "In", "In", "In", "In", "Pb", "Pb", "Pd", "Pd", "Pd", "Pd", "Pd", "Pd", "Pd", "Pb", "Pb", "Pb", "Pb", "Pb", "Pb", "Pb", "Pb", "Pb", "Pb", "Pb", "Pb", "Pd", "Pd", "Pd", "Pd", "Pd", "Pd", "Pb", "Pb", "Pb", "Pb", "Pb", "Pb", "Pb", "Pb", "Pb", "Pb", "Pb", "Pb", "Pd", "Pd", "Pd", "Pd", "Pd", "Pd", "Pb", "Pb", "Pb"], "cartesian_positions_angstrom": [[-5.344, 5.302, -17.64], [-9.938, 10.186, -17.487], [-4.514, 8.715, -17.488], [-3.085, 3.183, -17.385], [0.302, 4.182, -17.2], [-6.725, 11.044, -17.356], [3.751, 4.176, -15.928], [-7.673, 7.472, -15.732], [-2.326, 6.089, -15.562], [-4.966, 6.919, -15.385], [-6.874, 4.703, -15.309], [-10.183, 8.641, -15.202], [-1.257, 2.373, -14.768], [0.208, 6.269, -14.602], [2.017, 2.868, -14.372], [-4.665, 4.517, -13.696], [-11.994, 8.232, -13.298], [-4.355, 8.386, -13.226], [-6.591, 6.618, -13.157], [0.055, 4.045, -13.003], [-8.785, 8.367, -12.972], [0.022, 6.27, -12.181], [0.059, 2.031, -11.881], [-4.198, 6.225, -11.8], [-8.328, 10.48, -11.673], [-8.43, 6.203, -11.62], [-2.126, 2.101, -10.545], [-1.977, 6.209, -10.509], [2.039, 2.171, -10.274], [-6.229, 6.236, -10.234], [-6.341, 10.428, -10.111], [-2.072, 4.154, -8.969], [-2.061, 8.249, -8.9], [2.053, 4.28, -8.882], [-10.439, 8.414, -8.785], [-6.258, 8.299, -8.749], [-0.054, 0.051, -7.377], [-4.111, 8.299, -7.367], [-8.365, 8.347, -7.304], [-0.034, 4.195, -7.418], [-4.134, 4.151, -7.441], [-0.004, 2.125, -5.904], [-8.344, 6.225, -5.898], [-8.352, 10.472, -5.902], [0.0, 6.266, -5.917], [-4.168, 6.212, -5.91], [-6.262, 10.436, -4.428], [-2.087, 6.262, -4.428], [-6.262, 6.262, -4.428], [2.087, 2.087, -4.428], [-2.087, 2.087, -4.428], [-10.436, 8.349, -2.952], [-6.262, 4.174, -2.952], [-6.262, 8.349, -2.952], [2.087, 4.174, -2.952], [-2.087, 4.174, -2.952], [-4.174, 8.349, -1.476], [0.0, 4.174, -1.476], [-4.174, 4.174, -1.476], [-8.349, 8.349, -1.476], [0.0, 0.0, -1.476], [-8.349, 6.262, 0.0], [0.0, 6.262, 0.0], [-4.174, 6.262, 0.0], [-8.349, 10.436, 0.0], [0.0, 2.087, 0.0], [-2.087, 6.262, 1.476], [2.087, 2.087, 1.476], [-2.087, 2.087, 1.476], [-6.262, 6.262, 1.476], [-6.262, 10.436, 1.476], [-6.262, 4.174, 2.952], [2.087, 4.174, 2.952], [-2.087, 4.174, 2.952], [-6.262, 8.349, 2.952], [-10.436, 8.349, 2.952], [0.0, 4.174, 4.428], [-8.349, 8.349, 4.428], [0.0, 0.0, 4.428], [-4.174, 4.174, 4.428], [-4.174, 8.349, 4.428], [0.022, 6.261, 5.922], [-8.347, 10.433, 5.894], [-0.059, 2.102, 5.891], [-4.168, 6.26, 5.942], [-8.322, 6.248, 5.893], [2.04, 2.151, 7.292], [-6.275, 6.194, 7.428], [-6.232, 10.358, 7.328], [-2.094, 2.182, 7.459], [-2.054, 6.237, 7.418], [-10.494, 8.355, 8.691], [2.12, 4.193, 8.849], [-6.134, 4.125, 8.94], [-6.34, 8.322, 8.901], [-2.099, 4.224, 9.02], [-4.101, 7.89, 10.214], [-8.553, 8.857, 10.254], [-8.303, 12.216, 10.292], [0.08, 4.302, 10.397], [-4.152, 4.276, 11.009], [-5.546, 10.213, 11.611], [-10.544, 8.654, 12.36], [-8.266, 10.493, 12.342], [-4.808, 6.748, 12.472], [0.582, 5.975, 12.463], [1.469, 3.12, 12.464], [-7.2, 4.983, 12.563], [-1.418, 3.771, 12.594], [-2.1, 6.496, 13.069], [-0.748, 1.039, 13.025], [-7.478, 7.811, 13.218], [-9.916, 10.186, 14.78], [-6.693, 11.117, 14.807], [-4.552, 8.709, 14.867], [0.283, 4.218, 14.806], [-5.408, 5.398, 14.865], [-3.087, 3.336, 14.848], [-2.128, 6.457, 16.346], [-0.679, 0.915, 16.286], [-7.69, 7.857, 16.44], [-7.008, 5.074, 17.244], [-1.38, 3.679, 17.198], [-8.35, 10.669, 17.257], [-4.906, 7.126, 17.29], [0.707, 5.799, 17.232], [-10.457, 8.585, 17.247], [-5.601, 9.951, 18.13], [-4.202, 4.37, 18.076], [1.397, 2.998, 18.034], [-6.554, 6.753, 19.712], [-0.974, 5.33, 19.626], [-12.089, 8.116, 19.71], [-3.238, 7.614, 19.666], [-1.833, 2.014, 19.636], [-8.813, 9.004, 19.721], [-4.204, 4.4, 21.256], [1.391, 2.956, 21.252], [-5.568, 9.99, 21.373], [-4.865, 7.174, 22.106], [0.667, 5.764, 22.048], [-10.439, 8.556, 22.197], [-6.933, 5.112, 22.096], [-1.45, 3.665, 22.007], [-8.33, 10.631, 22.154], [-7.642, 7.928, 23.231], [-2.116, 6.487, 22.956], [-0.722, 0.861, 23.052]]}, "structure_relaxed_in_r2scan": {"lattice_angstrom": [[4.174, 4.174, 0.0], [-12.523, 8.349, 0.0], [5.55, -1.263, 41.895]], "species": ["Pb", "Pb", "Pb", "Pb", "Pb", "Pb", "Pd", "Pb", "Pb", "Pd", "Pd", "Pd", "Pb", "Pd", "In", "In", "In", "In", "Pd", "Pd", "In", "P", "P", "P", "P", "P", "In", "In", "In", "In", "In", "P", "P", "P", "P", "P", "In", "In", "In", "In", "In", "P", "P", "P", "P", "P", "In", "In", "In", "In", "In", "P", "P", "P", "P", "P", "In", "In", "In", "In", "In", "P", "P", "P", "P", "P", "In", "In", "In", "In", "In", "P", "P", "P", "P", "P", "In", "In", "In", "In", "In", "P", "P", "P", "P", "P", "In", "In", "In", "In", "In", "P", "P", "P", "P", "P", "In", "In", "In", "In", "Pb", "Pb", "Pd", "Pd", "Pd", "Pd", "Pd", "Pd", "Pd", "Pb", "Pb", "Pb", "Pb", "Pb", "Pb", "Pb", "Pb", "Pb", "Pb", "Pb", "Pb", "Pd", "Pd", "Pd", "Pd", "Pd", "Pd", "Pb", "Pb", "Pb", "Pb", "Pb", "Pb", "Pb", "Pb", "Pb", "Pb", "Pb", "Pb", "Pd", "Pd", "Pd", "Pd", "Pd", "Pd", "Pb", "Pb", "Pb"], "cartesian_positions_angstrom": [[-5.38, 5.299, -17.656], [-9.995, 10.16, -17.544], [-4.528, 8.699, -17.511], [-3.115, 3.204, -17.439], [0.328, 4.17, -17.237], [-6.768, 10.999, -17.323], [3.706, 4.216, -15.886], [-7.635, 7.552, -15.774], [-2.263, 6.103, -15.7], [-4.924, 6.865, -15.367], [-6.886, 4.688, -15.313], [-10.209, 8.615, -15.206], [-1.254, 2.474, -14.858], [0.232, 6.295, -14.558], [2.003, 2.835, -14.392], [-4.673, 4.526, -13.675], [-12.022, 8.231, -13.297], [-4.358, 8.398, -13.231], [-6.581, 6.672, -13.181], [0.077, 4.033, -12.981], [-8.77, 8.37, -12.997], [0.028, 6.27, -12.157], [0.058, 2.013, -11.867], [-4.188, 6.237, -11.795], [-8.331, 10.476, -11.674], [-8.438, 6.212, -11.626], [-2.129, 2.101, -10.533], [-1.963, 6.213, -10.499], [2.042, 2.163, -10.269], [-6.231, 6.235, -10.241], [-6.334, 10.432, -10.12], [-2.068, 4.155, -8.961], [-2.057, 8.255, -8.894], [2.054, 4.274, -8.878], [-10.44, 8.41, -8.784], [-6.26, 8.306, -8.757], [-0.046, 0.044, -7.376], [-4.116, 8.302, -7.37], [-8.362, 8.345, -7.309], [-0.03, 4.19, -7.411], [-4.133, 4.156, -7.435], [-0.005, 2.12, -5.901], [-8.346, 6.227, -5.896], [-8.352, 10.468, -5.899], [0.0, 6.266, -5.915], [-4.168, 6.22, -5.907], [-6.262, 10.436, -4.428], [-2.087, 6.262, -4.428], [-6.262, 6.262, -4.428], [2.087, 2.087, -4.428], [-2.087, 2.087, -4.428], [-10.436, 8.349, -2.952], [-6.262, 4.174, -2.952], [-6.262, 8.349, -2.952], [2.087, 4.174, -2.952], [-2.087, 4.174, -2.952], [-4.174, 8.349, -1.476], [0.0, 4.174, -1.476], [-4.174, 4.174, -1.476], [-8.349, 8.349, -1.476], [0.0, 0.0, -1.476], [-8.349, 6.262, 0.0], [0.0, 6.262, 0.0], [-4.174, 6.262, 0.0], [-8.349, 10.436, 0.0], [0.0, 2.087, 0.0], [-2.087, 6.262, 1.476], [2.087, 2.087, 1.476], [-2.087, 2.087, 1.476], [-6.262, 6.262, 1.476], [-6.262, 10.436, 1.476], [-6.262, 4.174, 2.952], [2.087, 4.174, 2.952], [-2.087, 4.174, 2.952], [-6.262, 8.349, 2.952], [-10.436, 8.349, 2.952], [0.0, 4.174, 4.428], [-8.349, 8.349, 4.428], [0.0, 0.0, 4.428], [-4.174, 4.174, 4.428], [-4.174, 8.349, 4.428], [0.013, 6.264, 5.912], [-8.347, 10.433, 5.899], [-0.06, 2.099, 5.886], [-4.174, 6.26, 5.937], [-8.325, 6.249, 5.896], [2.036, 2.147, 7.301], [-6.278, 6.194, 7.435], [-6.23, 10.349, 7.348], [-2.102, 2.173, 7.446], [-2.058, 6.248, 7.416], [-10.502, 8.352, 8.714], [2.094, 4.193, 8.846], [-6.144, 4.127, 8.952], [-6.334, 8.31, 8.92], [-2.093, 4.219, 8.991], [-4.105, 7.855, 10.253], [-8.545, 8.932, 10.233], [-8.334, 12.181, 10.297], [0.065, 4.266, 10.419], [-4.103, 4.221, 10.978], [-5.534, 10.289, 11.562], [-10.534, 8.687, 12.391], [-8.222, 10.472, 12.358], [-4.817, 6.621, 12.462], [0.572, 5.97, 12.475], [1.45, 3.152, 12.556], [-7.266, 4.968, 12.616], [-1.428, 3.811, 12.654], [-2.11, 6.517, 13.114], [-0.741, 1.089, 12.943], [-7.457, 7.802, 13.26], [-9.882, 10.225, 14.798], [-6.641, 11.12, 14.773], [-4.599, 8.696, 14.902], [0.282, 4.21, 14.891], [-5.402, 5.39, 14.918], [-3.096, 3.305, 14.88], [-2.135, 6.468, 16.319], [-0.656, 0.912, 16.179], [-7.691, 7.868, 16.44], [-7.071, 5.1, 17.245], [-1.36, 3.658, 17.228], [-8.328, 10.648, 17.255], [-4.896, 7.108, 17.32], [0.734, 5.807, 17.261], [-10.483, 8.603, 17.215], [-5.612, 9.97, 18.178], [-4.222, 4.368, 18.06], [1.426, 3.002, 18.051], [-6.573, 6.774, 19.706], [-0.975, 5.356, 19.578], [-12.118, 8.153, 19.644], [-3.201, 7.609, 19.648], [-1.825, 1.982, 19.625], [-8.822, 8.971, 19.696], [-4.2, 4.401, 21.248], [1.414, 2.983, 21.231], [-5.594, 9.958, 21.372], [-4.823, 7.14, 22.044], [0.632, 5.776, 21.995], [-10.482, 8.558, 22.127], [-6.915, 5.118, 22.061], [-1.453, 3.652, 21.921], [-8.357, 10.642, 22.063], [-7.697, 7.96, 23.282], [-2.128, 6.49, 22.98], [-0.72, 0.872, 23.028]]}}, {"contact_face": "(110)", "contact_strains_percent": [3.8, -3.3], "area_angstrom2": 87.1, "formula": "In44P40Pb30Pd21", "electron_barrier_eV": 0.46, "hole_barrier_eV": 0.88, "interface_energy_J_per_m2": 0.62, "rough_electron_barriers_at_the_semiconductors_upper_and_lower_faces_from_the_field_in_its_middle_eV": [0.37, 0.54], "k_mesh": [6, 2, 1], "largest_force_eV_per_angstrom": 0.072, "relaxation_settled": true, "thickest_mixed_layer_angstrom": 0.0, "contact_atoms": 51, "contact_atoms_over_3.6_angstrom_from_the_semiconductors": 27, "structure_from_the_learned_potential": {"lattice_angstrom": [[4.174, 4.174, 0.0], [-12.523, 8.349, 0.0], [3.536, -5.433, 38.092]], "species": ["Pb", "Pb", "Pb", "Pb", "Pb", "Pb", "Pb", "Pb", "Pb", "Pd", "Pd", "Pd", "Pd", "Pd", "Pd", "Pb", "Pb", "Pb", "Pd", "In", "In", "In", "In", "In", "P", "P", "P", "P", "P", "In", "In", "In", "In", "In", "P", "P", "P", "P", "P", "In", "In", "In", "In", "In", "P", "P", "P", "P", "P", "In", "In", "In", "In", "In", "P", "P", "P", "P", "P", "In", "In", "In", "In", "In", "P", "P", "P", "P", "P", "In", "In", "In", "In", "In", "P", "P", "P", "P", "P", "In", "In", "In", "In", "In", "P", "P", "P", "P", "P", "In", "In", "In", "In", "In", "P", "P", "P", "P", "P", "In", "In", "In", "In", "Pd", "Pd", "Pb", "Pb", "Pb", "Pd", "Pd", "Pd", "Pd", "Pd", "Pd", "Pb", "Pb", "Pb", "Pb", "Pb", "Pb", "Pb", "Pb", "Pb", "Pb", "Pb", "Pb", "Pd", "Pd", "Pd", "Pd", "Pd", "Pd", "Pb", "Pb", "Pb"], "cartesian_positions_angstrom": [[-8.792, 6.554, -15.357], [-6.372, 4.32, -15.331], [-7.993, 9.79, -15.293], [-0.974, 2.821, -15.268], [-3.298, 5.251, -15.286], [2.116, 3.721, -15.223], [-0.088, 6.136, -13.568], [-5.385, 7.666, -13.606], [-11.482, 8.759, -13.48], [-6.312, 10.312, -13.081], [-1.624, 1.216, -12.882], [-7.343, 5.576, -12.917], [-2.119, 4.034, -12.874], [-2.72, 6.893, -12.843], [-9.323, 10.797, -12.815], [-8.495, 8.078, -12.17], [0.433, 3.241, -11.869], [-4.624, 4.902, -11.884], [-4.954, 8.742, -10.981], [-2.636, 2.147, -10.494], [-6.876, 10.58, -10.44], [-1.626, 6.196, -10.44], [-6.92, 6.083, -10.224], [-9.829, 10.56, -10.141], [-6.251, 8.297, -8.995], [-2.091, 4.155, -8.926], [-10.46, 8.397, -8.9], [-2.095, 8.214, -8.816], [2.095, 4.325, -8.841], [0.005, 0.083, -7.36], [-4.214, 8.274, -7.378], [-8.359, 8.338, -7.418], [-0.016, 4.166, -7.399], [-4.154, 4.185, -7.386], [0.007, 2.127, -5.869], [-8.349, 6.24, -5.937], [-8.342, 10.446, -5.941], [-0.0, 6.259, -5.913], [-4.182, 6.231, -5.874], [-6.262, 10.436, -4.428], [-2.087, 6.262, -4.428], [-6.262, 6.262, -4.428], [2.087, 2.087, -4.428], [-2.087, 2.087, -4.428], [-10.436, 8.349, -2.952], [-6.262, 4.174, -2.952], [-6.262, 8.349, -2.952], [2.087, 4.174, -2.952], [-2.087, 4.174, -2.952], [-4.174, 8.349, -1.476], [0.0, 4.174, -1.476], [-4.174, 4.174, -1.476], [-8.349, 8.349, -1.476], [0.0, 0.0, -1.476], [-8.349, 6.262, 0.0], [0.0, 6.262, 0.0], [-4.174, 6.262, 0.0], [-8.349, 10.436, 0.0], [0.0, 2.087, 0.0], [-2.087, 6.262, 1.476], [2.087, 2.087, 1.476], [-2.087, 2.087, 1.476], [-6.262, 6.262, 1.476], [-6.262, 10.436, 1.476], [-6.262, 4.174, 2.952], [2.087, 4.174, 2.952], [-2.087, 4.174, 2.952], [-6.262, 8.349, 2.952], [-10.436, 8.349, 2.952], [0.0, 4.174, 4.428], [-8.349, 8.349, 4.428], [0.0, 0.0, 4.428], [-4.174, 4.174, 4.428], [-4.174, 8.349, 4.428], [0.003, 6.262, 5.906], [-8.336, 10.43, 5.91], [-0.003, 2.086, 5.906], [-4.185, 6.266, 5.911], [-8.348, 6.261, 5.915], [2.089, 2.088, 7.365], [-6.268, 6.28, 7.395], [-6.256, 10.421, 7.394], [-2.088, 2.089, 7.387], [-2.088, 6.264, 7.368], [2.106, 4.16, 8.846], [-2.108, 4.189, 8.849], [-10.441, 8.348, 8.848], [-6.253, 4.177, 8.851], [-6.26, 8.35, 8.919], [-0.0, 4.174, 10.287], [-12.508, 8.342, 10.336], [-4.19, 4.185, 10.345], [-4.128, 8.326, 10.352], [-8.393, 8.359, 10.352], [-0.188, 2.081, 11.818], [0.176, 6.263, 11.822], [-8.351, 6.255, 11.832], [-8.477, 10.452, 11.9], [-4.045, 6.246, 11.918], [-6.244, 6.52, 13.282], [-6.288, 10.156, 13.278], [1.696, 2.815, 13.316], [-1.667, 5.465, 13.341], [-4.158, 4.224, 13.392], [-8.331, 12.452, 13.392], [-2.1, 2.072, 13.948], [-3.419, 7.826, 14.619], [-9.082, 8.822, 14.621], [-6.251, 8.335, 15.326], [0.062, 4.18, 15.304], [-0.897, 6.86, 15.615], [0.928, 1.465, 15.6], [-5.568, 5.518, 15.679], [-6.931, 11.148, 15.682], [2.902, 3.621, 16.173], [-2.865, 4.704, 16.194], [-8.339, 6.235, 16.46], [0.546, 5.772, 17.856], [-0.498, 2.582, 17.835], [-5.056, 7.166, 17.964], [-7.45, 9.478, 17.949], [-1.953, 8.052, 18.047], [-10.546, 8.615, 18.017], [-8.347, 6.209, 19.625], [-2.785, 4.872, 19.53], [2.831, 3.504, 19.48], [-6.268, 8.322, 20.378], [-0.655, 6.939, 20.38], [0.732, 1.416, 20.354], [-6.94, 11.132, 20.389], [-5.584, 5.547, 20.436], [0.033, 4.165, 20.267], [-9.021, 9.058, 21.241], [-3.534, 7.577, 21.37], [-2.011, 2.108, 21.221]]}, "structure_relaxed_in_r2scan": {"lattice_angstrom": [[4.174, 4.174, 0.0], [-12.523, 8.349, 0.0], [3.551, -5.442, 38.059]], "species": ["Pb", "Pb", "Pb", "Pb", "Pb", "Pb", "Pb", "Pb", "Pb", "Pd", "Pd", "Pd", "Pd", "Pd", "Pd", "Pb", "Pb", "Pb", "Pd", "In", "In", "In", "In", "In", "P", "P", "P", "P", "P", "In", "In", "In", "In", "In", "P", "P", "P", "P", "P", "In", "In", "In", "In", "In", "P", "P", "P", "P", "P", "In", "In", "In", "In", "In", "P", "P", "P", "P", "P", "In", "In", "In", "In", "In", "P", "P", "P", "P", "P", "In", "In", "In", "In", "In", "P", "P", "P", "P", "P", "In", "In", "In", "In", "In", "P", "P", "P", "P", "P", "In", "In", "In", "In", "In", "P", "P", "P", "P", "P", "In", "In", "In", "In", "Pd", "Pd", "Pb", "Pb", "Pb", "Pd", "Pd", "Pd", "Pd", "Pd", "Pd", "Pb", "Pb", "Pb", "Pb", "Pb", "Pb", "Pb", "Pb", "Pb", "Pb", "Pb", "Pb", "Pd", "Pd", "Pd", "Pd", "Pd", "Pd", "Pb", "Pb", "Pb"], "cartesian_positions_angstrom": [[-8.847, 6.553, -15.388], [-6.393, 4.343, -15.361], [-7.993, 9.808, -15.304], [-0.956, 2.812, -15.285], [-3.337, 5.241, -15.304], [2.072, 3.727, -15.208], [-0.112, 6.137, -13.621], [-5.359, 7.685, -13.612], [-11.526, 8.765, -13.446], [-6.344, 10.33, -13.094], [-1.659, 1.23, -12.852], [-7.325, 5.564, -12.924], [-2.099, 4.048, -12.936], [-2.711, 6.874, -12.814], [-9.433, 10.785, -12.841], [-8.488, 8.073, -12.205], [0.431, 3.267, -11.852], [-4.625, 4.877, -11.904], [-4.954, 8.766, -10.956], [-2.664, 2.116, -10.446], [-6.875, 10.578, -10.424], [-1.58, 6.213, -10.411], [-6.932, 6.106, -10.218], [-9.785, 10.563, -10.125], [-6.244, 8.283, -8.969], [-2.08, 4.153, -8.928], [-10.448, 8.405, -8.899], [-2.088, 8.232, -8.816], [2.105, 4.31, -8.813], [0.024, 0.083, -7.352], [-4.208, 8.272, -7.371], [-8.349, 8.336, -7.419], [-0.013, 4.16, -7.396], [-4.142, 4.188, -7.39], [0.006, 2.126, -5.864], [-8.348, 6.241, -5.931], [-8.343, 10.444, -5.934], [0.001, 6.259, -5.911], [-4.177, 6.229, -5.871], [-6.262, 10.436, -4.428], [-2.087, 6.262, -4.428], [-6.262, 6.262, -4.428], [2.087, 2.087, -4.428], [-2.087, 2.087, -4.428], [-10.436, 8.349, -2.952], [-6.262, 4.174, -2.952], [-6.262, 8.349, -2.952], [2.087, 4.174, -2.952], [-2.087, 4.174, -2.952], [-4.174, 8.349, -1.476], [0.0, 4.174, -1.476], [-4.174, 4.174, -1.476], [-8.349, 8.349, -1.476], [0.0, 0.0, -1.476], [-8.349, 6.262, 0.0], [0.0, 6.262, 0.0], [-4.174, 6.262, 0.0], [-8.349, 10.436, 0.0], [0.0, 2.087, 0.0], [-2.087, 6.262, 1.476], [2.087, 2.087, 1.476], [-2.087, 2.087, 1.476], [-6.262, 6.262, 1.476], [-6.262, 10.436, 1.476], [-6.262, 4.174, 2.952], [2.087, 4.174, 2.952], [-2.087, 4.174, 2.952], [-6.262, 8.349, 2.952], [-10.436, 8.349, 2.952], [0.0, 4.174, 4.428], [-8.349, 8.349, 4.428], [0.0, 0.0, 4.428], [-4.174, 4.174, 4.428], [-4.174, 8.349, 4.428], [-0.001, 6.261, 5.899], [-8.332, 10.43, 5.902], [-0.002, 2.088, 5.898], [-4.187, 6.268, 5.905], [-8.346, 6.261, 5.911], [2.095, 2.088, 7.357], [-6.267, 6.283, 7.397], [-6.252, 10.412, 7.394], [-2.089, 2.09, 7.378], [-2.093, 6.26, 7.365], [2.116, 4.163, 8.826], [-2.115, 4.185, 8.837], [-10.428, 8.348, 8.833], [-6.26, 4.176, 8.842], [-6.26, 8.349, 8.921], [0.006, 4.172, 10.257], [-12.493, 8.343, 10.323], [-4.2, 4.184, 10.344], [-4.127, 8.323, 10.356], [-8.394, 8.369, 10.356], [-0.163, 2.1, 11.779], [0.161, 6.237, 11.789], [-8.348, 6.259, 11.838], [-8.47, 10.474, 11.891], [-4.044, 6.235, 11.907], [-6.235, 6.524, 13.278], [-6.287, 10.13, 13.267], [1.656, 2.804, 13.364], [-1.622, 5.483, 13.393], [-4.109, 4.332, 13.525], [-8.404, 12.352, 13.532], [-2.092, 2.075, 13.878], [-3.421, 7.855, 14.615], [-9.074, 8.786, 14.606], [-6.256, 8.334, 15.286], [0.07, 4.185, 15.317], [-0.956, 6.871, 15.696], [0.994, 1.457, 15.673], [-5.652, 5.516, 15.721], [-6.851, 11.144, 15.711], [2.912, 3.611, 16.193], [-2.884, 4.71, 16.217], [-8.332, 6.246, 16.53], [0.578, 5.789, 17.871], [-0.525, 2.591, 17.843], [-5.056, 7.188, 17.938], [-7.454, 9.458, 17.922], [-2.002, 8.028, 18.115], [-10.48, 8.622, 18.05], [-8.348, 6.222, 19.638], [-2.786, 4.859, 19.489], [2.799, 3.523, 19.4], [-6.271, 8.336, 20.302], [-0.615, 6.948, 20.374], [0.723, 1.367, 20.323], [-6.97, 11.108, 20.354], [-5.605, 5.552, 20.444], [0.058, 4.16, 20.248], [-9.017, 9.091, 21.303], [-3.576, 7.555, 21.424], [-1.976, 2.107, 21.24]]}}, {"contact_face": "(001)", "contact_strains_percent": [-4.7, -4.8], "area_angstrom2": 87.1, "formula": "In39P35Pb32Pd17", "electron_barrier_eV": 0.49, "hole_barrier_eV": 0.84, "interface_energy_J_per_m2": 0.65, "k_mesh": [4, 4, 1], "largest_force_eV_per_angstrom": 0.087, "relaxation_settled": true, "thickest_mixed_layer_angstrom": 0.0, "contact_atoms": 49, "contact_atoms_over_3.6_angstrom_from_the_semiconductors": 29, "structure_from_the_learned_potential": {"lattice_angstrom": [[4.174, 8.349, 0.0], [-8.349, 4.174, 0.0], [0.159, -0.39, 35.529]], "species": ["Pd", "Pd", "Pd", "Pd", "Pb", "Pb", "Pb", "Pb", "Pb", "Pb", "Pb", "Pb", "Pd", "Pd", "Pd", "In", "In", "In", "In", "P", "P", "P", "P", "P", "In", "In", "In", "In", "In", "P", "P", "P", "P", "P", "In", "In", "In", "In", "In", "P", "P", "P", "P", "P", "In", "In", "In", "In", "In", "P", "P", "P", "P", "P", "In", "In", "In", "In", "In", "P", "P", "P", "P", "P", "In", "In", "In", "In", "In", "P", "P", "P", "P", "P", "In", "In", "In", "In", "In", "P", "P", "P", "P", "P", "In", "In", "In", "In", "In", "Pd", "Pd", "Pb", "Pb", "Pb", "Pb", "Pb", "Pb", "Pb", "Pb", "Pd", "Pd", "Pd", "Pd", "Pb", "Pb", "Pb", "Pb", "Pb", "Pb", "Pb", "Pb", "Pd", "Pd", "Pd", "Pd", "Pb", "Pb", "Pb", "Pb", "Pb", "Pb", "Pb", "Pb"], "cartesian_positions_angstrom": [[-0.176, 10.298, -14.784], [3.962, 8.188, -14.651], [-2.287, 6.107, -14.352], [1.885, 3.995, -14.305], [-2.632, 10.706, -13.241], [2.142, 6.548, -13.072], [-1.988, 1.54, -13.176], [-6.988, 5.778, -12.84], [-0.605, 4.428, -12.591], [-3.957, 7.881, -12.718], [-3.923, 4.592, -12.495], [-0.757, 7.62, -12.196], [-0.258, 10.298, -11.98], [1.918, 4.153, -11.39], [-2.66, 6.258, -10.405], [-5.168, 10.541, -10.186], [-2.186, 10.443, -10.094], [-5.369, 6.179, -10.037], [-2.695, 2.09, -10.031], [2.103, 4.243, -8.966], [-2.169, 4.357, -9.018], [-2.131, 8.126, -8.982], [2.112, 8.301, -8.824], [-6.217, 4.208, -8.679], [-0.078, 8.234, -7.432], [-4.078, 4.148, -7.287], [-4.116, 8.342, -7.393], [-0.019, 0.095, -7.292], [-0.07, 4.214, -7.53], [-4.168, 1.998, -5.918], [-4.174, 6.272, -5.875], [-4.174, 10.449, -5.918], [-0.006, 2.2, -5.905], [-0.002, 6.206, -5.908], [2.087, 6.262, -4.428], [-2.087, 2.087, -4.428], [-2.087, 6.262, -4.428], [-2.087, 10.436, -4.428], [-6.262, 6.262, -4.428], [2.087, 8.349, -2.952], [-2.087, 4.174, -2.952], [-2.087, 8.349, -2.952], [-6.262, 4.174, -2.952], [2.087, 4.174, -2.952], [-4.174, 8.349, -1.476], [0.0, 0.0, -1.476], [0.0, 4.174, -1.476], [0.0, 8.349, -1.476], [-4.174, 4.174, -1.476], [-4.174, 10.436, 0.0], [0.0, 2.087, 0.0], [0.0, 6.262, 0.0], [-4.174, 2.087, 0.0], [-4.174, 6.262, 0.0], [-2.087, 6.262, 1.476], [-2.087, 10.436, 1.476], [-6.262, 6.262, 1.476], [2.087, 6.262, 1.476], [-2.087, 2.087, 1.476], [-2.087, 8.349, 2.952], [-6.262, 4.174, 2.952], [2.087, 4.174, 2.952], [2.087, 8.349, 2.952], [-2.087, 4.174, 2.952], [0.0, 4.174, 4.428], [0.0, 8.349, 4.428], [-4.174, 4.174, 4.428], [-4.174, 8.349, 4.428], [0.0, 0.0, 4.428], [-0.028, 6.253, 5.932], [-4.11, 2.092, 5.904], [-4.245, 6.263, 5.889], [-4.185, 10.431, 5.9], [0.043, 2.091, 5.915], [-6.264, 6.276, 7.463], [2.081, 6.28, 7.401], [-2.015, 2.093, 7.405], [-2.184, 6.241, 7.347], [-2.057, 10.474, 7.312], [-2.136, 8.366, 8.762], [2.158, 8.358, 8.881], [-6.224, 4.16, 8.882], [-2.103, 4.193, 8.895], [2.02, 4.163, 9.016], [-0.04, 8.103, 10.217], [-4.118, 9.131, 10.16], [-0.113, 5.143, 10.217], [-4.164, 3.565, 10.289], [-4.11, 12.08, 10.383], [-6.284, 8.017, 11.464], [-0.046, 10.0, 12.086], [0.392, 1.723, 12.643], [-4.41, 6.143, 12.66], [1.817, 8.268, 13.235], [-1.736, 8.134, 13.191], [-4.573, 9.628, 13.216], [0.335, 5.378, 13.244], [-2.388, 3.357, 13.241], [-5.983, 3.343, 13.384], [-6.279, 7.594, 14.367], [-2.163, 5.74, 14.731], [-4.233, 12.008, 14.883], [-0.036, 9.896, 14.93], [-6.67, 5.439, 16.236], [-0.427, 7.44, 16.346], [2.357, 5.998, 16.298], [-3.884, 4.03, 16.314], [-0.343, 4.001, 16.306], [-2.522, 10.189, 16.375], [-3.974, 7.422, 16.182], [-1.765, 1.245, 16.342], [-4.208, 12.002, 17.88], [-2.156, 5.737, 17.896], [-6.302, 7.791, 17.943], [-0.044, 9.913, 17.864], [-4.563, 9.492, 19.423], [-2.46, 3.364, 19.516], [0.322, 1.947, 19.499], [-1.77, 8.078, 19.571], [1.674, 8.101, 19.331], [-4.556, 6.106, 19.617], [-5.929, 3.357, 19.338], [0.292, 5.334, 19.639]]}, "structure_relaxed_in_r2scan": {"lattice_angstrom": [[4.174, 8.349, 0.0], [-8.349, 4.174, 0.0], [0.169, -0.416, 35.658]], "species": ["Pd", "Pd", "Pd", "Pd", "Pb", "Pb", "Pb", "Pb", "Pb", "Pb", "Pb", "Pb", "Pd", "Pd", "Pd", "In", "In", "In", "In", "P", "P", "P", "P", "P", "In", "In", "In", "In", "In", "P", "P", "P", "P", "P", "In", "In", "In", "In", "In", "P", "P", "P", "P", "P", "In", "In", "In", "In", "In", "P", "P", "P", "P", "P", "In", "In", "In", "In", "In", "P", "P", "P", "P", "P", "In", "In", "In", "In", "In", "P", "P", "P", "P", "P", "In", "In", "In", "In", "In", "P", "P", "P", "P", "P", "In", "In", "In", "In", "In", "Pd", "Pd", "Pb", "Pb", "Pb", "Pb", "Pb", "Pb", "Pb", "Pb", "Pd", "Pd", "Pd", "Pd", "Pb", "Pb", "Pb", "Pb", "Pb", "Pb", "Pb", "Pb", "Pd", "Pd", "Pd", "Pd", "Pb", "Pb", "Pb", "Pb", "Pb", "Pb", "Pb", "Pb"], "cartesian_positions_angstrom": [[-0.2, 10.327, -14.868], [3.96, 8.222, -14.705], [-2.293, 6.127, -14.35], [1.863, 3.984, -14.353], [-2.692, 10.72, -13.21], [2.124, 6.53, -13.102], [-2.014, 1.519, -13.176], [-7.017, 5.8, -12.839], [-0.619, 4.426, -12.644], [-4.041, 7.861, -12.804], [-3.92, 4.62, -12.496], [-0.833, 7.625, -12.183], [-0.284, 10.31, -12.033], [1.867, 4.15, -11.36], [-2.639, 6.249, -10.364], [-5.164, 10.525, -10.213], [-2.175, 10.44, -10.086], [-5.355, 6.195, -10.021], [-2.692, 2.081, -10.061], [2.11, 4.244, -8.937], [-2.171, 4.336, -9.01], [-2.118, 8.128, -8.963], [2.126, 8.29, -8.848], [-6.216, 4.217, -8.682], [-0.053, 8.225, -7.438], [-4.085, 4.14, -7.28], [-4.115, 8.34, -7.383], [-0.021, 0.101, -7.3], [-0.068, 4.208, -7.52], [-4.164, 1.994, -5.918], [-4.172, 6.269, -5.874], [-4.171, 10.452, -5.914], [-0.007, 2.193, -5.9], [0.0, 6.206, -5.905], [2.087, 6.262, -4.428], [-2.087, 2.087, -4.428], [-2.087, 6.262, -4.428], [-2.087, 10.436, -4.428], [-6.262, 6.262, -4.428], [2.087, 8.349, -2.952], [-2.087, 4.174, -2.952], [-2.087, 8.349, -2.952], [-6.262, 4.174, -2.952], [2.087, 4.174, -2.952], [-4.174, 8.349, -1.476], [0.0, 0.0, -1.476], [0.0, 4.174, -1.476], [0.0, 8.349, -1.476], [-4.174, 4.174, -1.476], [-4.174, 10.436, 0.0], [0.0, 2.087, 0.0], [0.0, 6.262, 0.0], [-4.174, 2.087, 0.0], [-4.174, 6.262, 0.0], [-2.087, 6.262, 1.476], [-2.087, 10.436, 1.476], [-6.262, 6.262, 1.476], [2.087, 6.262, 1.476], [-2.087, 2.087, 1.476], [-2.087, 8.349, 2.952], [-6.262, 4.174, 2.952], [2.087, 4.174, 2.952], [2.087, 8.349, 2.952], [-2.087, 4.174, 2.952], [0.0, 4.174, 4.428], [0.0, 8.349, 4.428], [-4.174, 4.174, 4.428], [-4.174, 8.349, 4.428], [0.0, 0.0, 4.428], [-0.022, 6.25, 5.929], [-4.103, 2.091, 5.899], [-4.245, 6.261, 5.879], [-4.187, 10.43, 5.892], [0.044, 2.088, 5.902], [-6.266, 6.253, 7.45], [2.086, 6.268, 7.404], [-2.002, 2.083, 7.4], [-2.188, 6.219, 7.334], [-2.048, 10.46, 7.294], [-2.123, 8.354, 8.725], [2.171, 8.348, 8.872], [-6.232, 4.134, 8.864], [-2.09, 4.179, 8.889], [2.038, 4.135, 8.99], [-0.036, 8.086, 10.19], [-4.09, 9.08, 10.158], [-0.09, 5.147, 10.188], [-4.165, 3.595, 10.275], [-4.107, 12.094, 10.407], [-6.293, 7.968, 11.437], [-0.055, 9.99, 12.072], [0.387, 1.737, 12.662], [-4.398, 6.152, 12.69], [1.849, 8.286, 13.196], [-1.759, 8.119, 13.166], [-4.605, 9.681, 13.188], [0.327, 5.367, 13.244], [-2.417, 3.4, 13.148], [-6.083, 3.311, 13.25], [-6.25, 7.613, 14.35], [-2.169, 5.719, 14.742], [-4.231, 12.091, 14.932], [-0.032, 9.937, 14.916], [-6.662, 5.488, 16.292], [-0.438, 7.475, 16.303], [2.382, 6.009, 16.328], [-3.858, 4.03, 16.31], [-0.323, 4.05, 16.324], [-2.524, 10.269, 16.338], [-3.993, 7.454, 16.203], [-1.777, 1.248, 16.374], [-4.201, 12.032, 17.942], [-2.166, 5.764, 17.845], [-6.324, 7.797, 18.013], [-0.048, 9.939, 17.861], [-4.592, 9.517, 19.49], [-2.493, 3.418, 19.574], [0.326, 1.947, 19.614], [-1.76, 8.038, 19.616], [1.678, 8.142, 19.41], [-4.537, 6.12, 19.617], [-5.943, 3.323, 19.428], [0.264, 5.336, 19.708]]}}], "notes_on_the_results": {"notes": ["the search could add or remove atoms at the chemical potentials given, as if from a reservoir, and the interface energy includes what that gained; had the two crystals been their only source, with pure elements left over, the same cells would give 0.90 J/m², or less if those elements reacted in turn"]}, "run_times": ["structure search with the learned potential PET-MAD, 3 runs (123 to 148 atoms): 693 to 764 s each on 16 vCPUs (AMD EPYC).", "r²SCAN relaxation in our DFT code, 3 runs (123 to 148 atoms): 163 to 237 s each on 16 vCPUs (AMD EPYC, Intel Xeon).", "r²SCAN single point in our DFT code (148 atoms): 230 s on 60 vCPUs (AMD EPYC).", "r²SCAN single point in our DFT code, 2 runs (123 to 135 atoms): 188 to 336 s each on 16 vCPUs (AMD EPYC, Intel Xeon)."]}